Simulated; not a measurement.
{"formula": "Ag8Zn3Ga2", "space_group": "C2/m", "property": "orbital make-up of the electronic states", "method": {"name": "r²SCAN, with Löwdin's projections of the states", "program": "our DFT code", "known_error": "In our tests on 61 crystals, our DFT code and VASP agreed within 0.05 eV on a centre and 1 point on a share nine times in ten, but another choice of orbitals often changes a share by 10 to 60% of itself, and typically moves a centre by 0.1 eV, or by 0.3 for an early metal's d and 0.7 for a metal's p."}, "notes": ["Our DFT code projects the states on free atoms' orbitals, made orthogonal by Löwdin's method, and our own script averages over energy, so counts and shares are approximate.", "A shell's centre is the mean energy of the middle 80% of its filled states, over all its element's atoms, and its marks are the means around their 10% and 90% points. Its count includes its share of the bonds, so a formally empty shell has one too.", "In our tests against measurement (in arXiv:1505.05245 and arXiv:2007.11150), r²SCAN put the d states of Zn and Cd 1.6 to 3.2 eV too high.", "Energies are from the Fermi level, and states are counted down to −12 eV, or −17 for Zn 3d, Ga 4s and Ga 4p. A shell may have gaps between its marks, so its centre is a mean and needn't be a level. Weight in a distant band can pull a mark far out, and the centre too.", "Densities of states are of both spins, and are converged to about 5%, except beside narrow peaks and in dips. Those at the Fermi level are averaged over about 0.1 eV, so beside a steep edge they take in its tail."], "caution": "Some of these results are doubtful; see the notes after them.", "values": {"filled_shells": {"Ag 4d": {"electrons_per_atom": 9.8, "centre_eV": -5.01, "lower_mark_eV": -6.2, "upper_mark_eV": -3.9}, "Zn 3d": {"electrons_per_atom": 10.0, "centre_eV": -7.7, "lower_mark_eV": -8.1, "upper_mark_eV": -7.0}, "Ga 4s": {"electrons_per_atom": 1.5, "centre_eV": -6.78, "lower_mark_eV": -9.3, "upper_mark_eV": -2.0}, "Ga 4p": {"electrons_per_atom": 3.0, "centre_eV": -3.16, "lower_mark_eV": -6.8, "upper_mark_eV": -0.5}}, "states_at_the_fermi_level_per_eV_per_atom": 0.26, "mean_states_per_eV_per_atom_in_ranges_from_the_fermi_level": {"−1.5 to 0 eV": 0.29, "−0.3 to 0 eV": 0.27, "0 to 0.3 eV": 0.24, "0 to 1.5 eV": 0.24}, "shares_at_the_fermi_level_percent": {"Ga 4p": 28, "Ag 4d": 9, "Ga 4s": 3, "Zn 3d": 1, "the rest": 58}, "states_at_the_fermi_level_per_eV_per_atom_of_its_element": {"Ag 4d": 0.04, "Zn 3d": 0.006, "Ga 4s": 0.057, "Ga 4p": 0.49}}, "structure": {"cell": {"a": 11.348, "b": 7.489, "c": 5.382, "beta": 98.89}, "sites": [["Ag", "4i", 0.1954, 0, 0.2968], ["Ag", "4i", 0.4095, 0, 0.6315], ["Ag", "8j", 0.1199, 0.3127, 0.9215], ["Zn", "2a", 0, 0, 0], ["Zn", "4h", 0, 0.1734, 0.5], ["Ga", "4i", 0.1971, 0, 0.7785]], "relaxed_in": "r²SCAN", "starting_structure": "a calculated one from the Alexandria database"}, "ground_state": {"method": "r²SCAN", "program": "our DFT code", "energy_above_hull_meV_per_atom": 81, "magnetic_order": "none"}, "notes_on_the_results": {"notes": ["Within 1.5 eV of the Fermi level the density of states, per eV and atom and averaged over about 0.1 eV, is highest (0.33) at −1.10 eV. Within 1.5 eV of the Fermi level it is lowest (0.20) at +1.40 eV.", "The rest of the states lies in shells that aren't named, such as most elements' outer s, or in no orbital, as between the atoms. At the Fermi level it is so large that the named shells are a poor description. Most metals' empty p shells aren't projected on, so their neighbours' counts and shares take in part of that weight."]}, "run_times": {"this_property": ["Our DFT code, r²SCAN single point with density of states (13 atoms, 252 k-points, 1,573-point k-mesh for the density of states): 91 s on 16 vCPUs (Intel Xeon)."]}}